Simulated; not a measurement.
{"material": "amorphous Ta₀.₈Sc₀.₂O₁.₉₇N₀.₂₂ on 4H-SiC", "family": "amorphous insulators on GaN and silicon carbide", "design": {"channel": "4H-SiC", "host": "Ta", "guest": "Sc", "share": 0.2, "nitrogen": 0.1}, "what": "one periodic stack of amorphous Ta₀.₈Sc₀.₂O₁.₉₇N₀.₂₂ and 4H-SiC(0001), with two interfaces", "formula": "Sc6Ta24C120H24N8O69Si120", "method": "Quenched from the melt with the learned potential PET-MAD, and partly relaxed in r²SCAN with the channel's inner planes held. The barriers use this stack's line-up, HSE06 edges for the channel, and dielectric-dependent PBE0 edges for the vibrating glass. The channel is two mirrored halves, whose backs are capped with hydrogen and face each other across a gap.", "check_against_measurements": {"summary": "Barriers for holes were compared with 18 photoemission values from three groups, mostly of simple oxides on GaN. A change of insulator within one group's values was 0.63 eV off, against 1.03 eV for predicting no change, but among the metal oxides alone it was hardly better than predicting no change. Barriers for electrons failed the same check (1.6 eV off, no better than no change), and oxynitrides, the interface's own dipole and the other properties are unchecked.", "properties": {"barrier for holes": {"bar": "missed, with an error in a change of 0.63 eV, where 0.5 was allowed and predicting no change gives 1.03", "least_change_taken_as_resolved": "0.65 eV"}}, "failed": {"barrier for electrons": "an error in a change of 1.63 eV, against a bar of 0.50 and 1.60 for predicting no change"}}, "known_limit": "Against 12 measured cases on GaN and SiC, ten of this method's conduction edges were within about 0.8 eV, as often high as low. MgO's was about 3 eV too low, and that of an oxide of Al and Ti 1.5 eV too high. So a change in the barrier for electrons between insulators was no better than predicting none.", "caveats": ["By our own rule, a cell is partly crystallised if its cations' strongest Bragg peak is over half a perfect crystal's. Glassy ones have 0.15 to 0.4 of it, and some lie between.", "The hybrid's gaps of these glasses can miss those of real films by about 2 eV either way. Silica's is 9.9 eV against a measured 8.9 (Afanas'ev and Stesmans, 2000), and MgO's barriers on GaN are 2.3 eV for holes and 0.1 for electrons, against a measured 1.2 and 2.8 (Supardan and colleagues, 2019)."], "quench_ps": 13.8, "partly_crystallised": false, "strongest_bragg_peak_of_the_cations": 0.286, "barriers_ev": {"electrons": -0.366, "holes": 2.07}, "r2scan_gap_at_one_k_point_ev": 1.287, "largest_force_left_ev_angstrom": 0.108, "structure_from_learned_potential": {"lattice_angstrom": [[9.228, 5.328, 0.0], [-9.228, 5.328, 0.0], [0.0, 0.0, 44.942]], "sites_fractional": [["Si", 0.007, 0.5052, 0.6109], ["Si", 0.1677, 0.8349, 0.6084], ["Si", 0.9976, 0.0005, 0.6099], ["Si", 0.165, 0.3293, 0.6103], ["Si", 0.3329, 0.6707, 0.6082], ["Si", 0.3283, 0.1638, 0.6091], ["Si", 0.4967, 0.5002, 0.6087], ["Si", 0.6651, 0.8373, 0.6086], ["Si", 0.499, 0.0028, 0.6092], ["Si", 0.6665, 0.3368, 0.6109], ["Si", 0.8323, 0.6698, 0.6103], ["Si", 0.8298, 0.1686, 0.611], ["C", 0.1672, 0.6688, 0.5946], ["C", 0.3334, 0.0016, 0.5947], ["C", 0.1638, 0.1648, 0.5951], ["C", 0.3303, 0.5002, 0.5962], ["C", 0.4994, 0.8363, 0.595], ["C", 0.4978, 0.3331, 0.5962], ["C", 0.6653, 0.6682, 0.5958], ["C", 0.8328, 0.0027, 0.5959], ["C", 0.6652, 0.1701, 0.5959], ["C", 0.8359, 0.5033, 0.5974], ["C", 0.9982, 0.8339, 0.5963], ["C", 0.0, 0.3345, 0.597], ["Si", 0.1665, 0.6668, 0.5533], ["Si", 0.3336, 0.0005, 0.5533], ["Si", 0.1659, 0.1662, 0.5535], ["Si", 0.3324, 0.4996, 0.5538], ["Si", 0.5, 0.8342, 0.5533], ["Si", 0.4996, 0.3328, 0.5539], ["Si", 0.6667, 0.6669, 0.5537], ["Si", 0.8334, 0.0008, 0.5539], ["Si", 0.6664, 0.1675, 0.554], ["Si", 0.8341, 0.5005, 0.5545], ["Si", 0.9993, 0.8332, 0.5539], ["Si", 0.9999, 0.3334, 0.5544], ["C", 0.1667, 0.5, 0.5399], ["C", 0.3333, 0.8333, 0.5399], ["C", 0.1667, 1.0, 0.5399], ["C", 0.3333, 0.3333, 0.5399], ["C", 0.5, 0.6667, 0.5399], ["C", 0.5, 0.1667, 0.5399], ["C", 0.6667, 0.5, 0.5399], ["C", 0.8333, 0.8333, 0.5399], ["C", 0.6667, 1.0, 0.5399], ["C", 0.8333, 0.3333, 0.5399], ["C", 0.0, 0.6667, 0.5399], ["C", 0.0, 0.1667, 0.5399], ["Si", 0.1667, 0.5, 0.4977], ["Si", 0.3333, 0.8333, 0.4977], ["Si", 0.1667, 1.0, 0.4977], ["Si", 0.3333, 0.3333, 0.4977], ["Si", 0.5, 0.6667, 0.4977], ["Si", 0.5, 0.1667, 0.4977], ["Si", 0.6667, 0.5, 0.4977], ["Si", 0.8333, 0.8333, 0.4977], ["Si", 0.6667, 1.0, 0.4977], ["Si", 0.8333, 0.3333, 0.4977], ["Si", 0.0, 0.6667, 0.4977], ["Si", 0.0, 0.1667, 0.4977], ["C", 0.1667, 0.6667, 0.4837], ["C", 0.3333, 0.0, 0.4837], ["C", 0.1667, 0.1667, 0.4837], ["C", 0.3333, 0.5, 0.4837], ["C", 0.5, 0.8333, 0.4837], ["C", 0.5, 0.3333, 0.4837], ["C", 0.6667, 0.6667, 0.4837], ["C", 0.8333, 0.0, 0.4837], ["C", 0.6667, 0.1667, 0.4837], ["C", 0.8333, 0.5, 0.4837], ["C", 0.0, 0.8333, 0.4837], ["C", 0.0, 0.3333, 0.4837], ["Si", 0.1667, 0.6667, 0.4417], ["Si", 0.3333, 0.0, 0.4417], ["Si", 0.1667, 0.1667, 0.4417], ["Si", 0.3333, 0.5, 0.4417], ["Si", 0.5, 0.8333, 0.4417], ["Si", 0.5, 0.3333, 0.4417], ["Si", 0.6667, 0.6667, 0.4417], ["Si", 0.8333, 0.0, 0.4417], ["Si", 0.6667, 0.1667, 0.4417], ["Si", 0.8333, 0.5, 0.4417], ["Si", 0.0, 0.8333, 0.4417], ["Si", 0.0, 0.3333, 0.4417], ["C", 1.0, 0.5, 0.4278], ["C", 0.1667, 0.8333, 0.4278], ["C", 0.0, 0.0, 0.4278], ["C", 0.1667, 0.3333, 0.4278], ["C", 0.3333, 0.6667, 0.4278], ["C", 0.3333, 0.1667, 0.4278], ["C", 0.5, 0.5, 0.4278], ["C", 0.6667, 0.8333, 0.4278], ["C", 0.5, 1.0, 0.4278], ["C", 0.6667, 0.3333, 0.4278], ["C", 0.8333, 0.6667, 0.4278], ["C", 0.8333, 0.1667, 0.4278], ["Si", 1.0, 0.5, 0.3857], ["Si", 0.1667, 0.8333, 0.3857], ["Si", 0.0, 0.0, 0.3857], ["Si", 0.1667, 0.3333, 0.3857], ["Si", 0.3333, 0.6667, 0.3857], ["Si", 0.3333, 0.1667, 0.3857], ["Si", 0.5, 0.5, 0.3857], ["Si", 0.6667, 0.8333, 0.3857], ["Si", 0.5, 1.0, 0.3857], ["Si", 0.6667, 0.3333, 0.3857], ["Si", 0.8333, 0.6667, 0.3857], ["Si", 0.8333, 0.1667, 0.3857], ["C", 0.1667, 0.6667, 0.3716], ["C", 0.3333, 0.0, 0.3716], ["C", 0.1667, 0.1667, 0.3716], ["C", 0.3333, 0.5, 0.3716], ["C", 0.5, 0.8333, 0.3716], ["C", 0.5, 0.3333, 0.3716], ["C", 0.6667, 0.6667, 0.3716], ["C", 0.8333, 0.0, 0.3716], ["C", 0.6667, 0.1667, 0.3716], ["C", 0.8333, 0.5, 0.3716], ["C", 0.0, 0.8333, 0.3716], ["C", 0.0, 0.3333, 0.3716], ["H", 0.1667, 0.6667, 0.3478], ["H", 0.3333, 0.0, 0.3478], ["H", 0.1667, 0.1667, 0.3478], ["H", 0.3333, 0.5, 0.3478], ["H", 0.5, 0.8333, 0.3478], ["H", 0.5, 0.3333, 0.3478], ["H", 0.6667, 0.6667, 0.3478], ["H", 0.8333, 0.0, 0.3478], ["H", 0.6667, 0.1667, 0.3478], ["H", 0.8333, 0.5, 0.3478], ["H", 0.0, 0.8333, 0.3478], ["H", 0.0, 0.3333, 0.3478], ["Si", 0.9991, 0.5034, 0.9995], ["Si", 0.1738, 0.8403, 0.9961], ["Si", 0.9989, 0.002, 0.0014], ["Si", 0.1649, 0.3326, 0.9999], ["Si", 0.3347, 0.6679, 0.9993], ["Si", 0.337, 0.1694, 0.9995], ["Si", 0.5032, 0.5015, 0.0004], ["Si", 0.6684, 0.8321, 0.9994], ["Si", 0.5038, 0.0029, 0.0005], ["Si", 0.6671, 0.3358, 0.0001], ["Si", 0.8367, 0.6717, 0.9993], ["Si", 0.8364, 0.1674, 0.9993], ["C", 0.1682, 0.6717, 0.0129], ["C", 0.3359, 0.0024, 0.0134], ["C", 0.1686, 0.168, 0.0137], ["C", 0.334, 0.4997, 0.0134], ["C", 0.5024, 0.8347, 0.0133], ["C", 0.5006, 0.3344, 0.0146], ["C", 0.6689, 0.6677, 0.0143], ["C", 0.8321, 0.0002, 0.0145], ["C", 0.6703, 0.1695, 0.0133], ["C", 0.8333, 0.5032, 0.0135], ["C", 0.0051, 0.8365, 0.0129], ["C", 0.0002, 0.3356, 0.0141], ["Si", 0.167, 0.6682, 0.0552], ["Si", 0.3331, 0.9998, 0.0555], ["Si", 0.1674, 0.1672, 0.0559], ["Si", 0.3332, 0.4998, 0.0557], ["Si", 0.5004, 0.8334, 0.0556], ["Si", 0.4999, 0.3334, 0.0561], ["Si", 0.6672, 0.6668, 0.056], ["Si", 0.8327, 0.9998, 0.0561], ["Si", 0.6675, 0.1673, 0.0557], ["Si", 0.8332, 0.5007, 0.0557], ["Si", 0.0014, 0.8335, 0.0554], ["Si", 0.0, 0.3338, 0.0558], ["C", 0.1667, 0.5, 0.0699], ["C", 0.3333, 0.8333, 0.0699], ["C", 0.1667, 1.0, 0.0699], ["C", 0.3333, 0.3333, 0.0699], ["C", 0.5, 0.6667, 0.0699], ["C", 0.5, 0.1667, 0.0699], ["C", 0.6667, 0.5, 0.0699], ["C", 0.8333, 0.8333, 0.0699], ["C", 0.6667, 1.0, 0.0699], ["C", 0.8333, 0.3333, 0.0699], ["C", 0.0, 0.6667, 0.0699], ["C", 0.0, 0.1667, 0.0699], ["Si", 0.1667, 0.5, 0.112], ["Si", 0.3333, 0.8333, 0.112], ["Si", 0.1667, 1.0, 0.112], ["Si", 0.3333, 0.3333, 0.112], ["Si", 0.5, 0.6667, 0.112], ["Si", 0.5, 0.1667, 0.112], ["Si", 0.6667, 0.5, 0.112], ["Si", 0.8333, 0.8333, 0.112], ["Si", 0.6667, 1.0, 0.112], ["Si", 0.8333, 0.3333, 0.112], ["Si", 0.0, 0.6667, 0.112], ["Si", 0.0, 0.1667, 0.112], ["C", 0.1667, 0.6667, 0.1261], ["C", 0.3333, 0.0, 0.1261], ["C", 0.1667, 0.1667, 0.1261], ["C", 0.3333, 0.5, 0.1261], ["C", 0.5, 0.8333, 0.1261], ["C", 0.5, 0.3333, 0.1261], ["C", 0.6667, 0.6667, 0.1261], ["C", 0.8333, 0.0, 0.1261], ["C", 0.6667, 0.1667, 0.1261], ["C", 0.8333, 0.5, 0.1261], ["C", 0.0, 0.8333, 0.1261], ["C", 0.0, 0.3333, 0.1261], ["Si", 0.1667, 0.6667, 0.1681], ["Si", 0.3333, 0.0, 0.1681], ["Si", 0.1667, 0.1667, 0.1681], ["Si", 0.3333, 0.5, 0.1681], ["Si", 0.5, 0.8333, 0.1681], ["Si", 0.5, 0.3333, 0.1681], ["Si", 0.6667, 0.6667, 0.1681], ["Si", 0.8333, 0.0, 0.1681], ["Si", 0.6667, 0.1667, 0.1681], ["Si", 0.8333, 0.5, 0.1681], ["Si", 0.0, 0.8333, 0.1681], ["Si", 0.0, 0.3333, 0.1681], ["C", 1.0, 0.5, 0.182], ["C", 0.1667, 0.8333, 0.182], ["C", 0.0, 0.0, 0.182], ["C", 0.1667, 0.3333, 0.182], ["C", 0.3333, 0.6667, 0.182], ["C", 0.3333, 0.1667, 0.182], ["C", 0.5, 0.5, 0.182], ["C", 0.6667, 0.8333, 0.182], ["C", 0.5, 1.0, 0.182], ["C", 0.6667, 0.3333, 0.182], ["C", 0.8333, 0.6667, 0.182], ["C", 0.8333, 0.1667, 0.182], ["Si", 1.0, 0.5, 0.2241], ["Si", 0.1667, 0.8333, 0.2241], ["Si", 0.0, 0.0, 0.2241], ["Si", 0.1667, 0.3333, 0.2241], ["Si", 0.3333, 0.6667, 0.2241], ["Si", 0.3333, 0.1667, 0.2241], ["Si", 0.5, 0.5, 0.2241], ["Si", 0.6667, 0.8333, 0.2241], ["Si", 0.5, 1.0, 0.2241], ["Si", 0.6667, 0.3333, 0.2241], ["Si", 0.8333, 0.6667, 0.2241], ["Si", 0.8333, 0.1667, 0.2241], ["C", 0.1667, 0.6667, 0.2381], ["C", 0.3333, 0.0, 0.2381], ["C", 0.1667, 0.1667, 0.2381], ["C", 0.3333, 0.5, 0.2381], ["C", 0.5, 0.8333, 0.2381], ["C", 0.5, 0.3333, 0.2381], ["C", 0.6667, 0.6667, 0.2381], ["C", 0.8333, 0.0, 0.2381], ["C", 0.6667, 0.1667, 0.2381], ["C", 0.8333, 0.5, 0.2381], ["C", 0.0, 0.8333, 0.2381], ["C", 0.0, 0.3333, 0.2381], ["H", 0.1667, 0.6667, 0.2619], ["H", 0.3333, 0.0, 0.2619], ["H", 0.1667, 0.1667, 0.2619], ["H", 0.3333, 0.5, 0.2619], ["H", 0.5, 0.8333, 0.2619], ["H", 0.5, 0.3333, 0.2619], ["H", 0.6667, 0.6667, 0.2619], ["H", 0.8333, 0.0, 0.2619], ["H", 0.6667, 0.1667, 0.2619], ["H", 0.8333, 0.5, 0.2619], ["H", 0.0, 0.8333, 0.2619], ["H", 0.0, 0.3333, 0.2619], ["Ta", 0.7369, 0.2893, 0.7659], ["O", 0.8151, 0.6714, 0.6478], ["O", 0.1863, 0.2799, 0.8025], ["O", 0.9927, 0.9979, 0.6466], ["O", 0.8063, 0.275, 0.8671], ["Ta", 0.9792, 0.2627, 0.7219], ["O", 0.7534, 0.7412, 0.8134], ["O", 0.8434, 0.6927, 0.9629], ["O", 0.9998, 0.9949, 0.7872], ["Ta", 0.1643, 0.1755, 0.6772], ["O", 0.349, 0.8122, 0.8462], ["O", 0.5683, 0.0622, 0.8544], ["O", 0.6308, 0.4645, 0.7095], ["O", 0.3653, 0.3622, 0.9117], ["Ta", 0.5019, 0.7881, 0.677], ["O", 0.0767, 0.335, 0.9116], ["O", 0.1323, 0.3589, 0.7512], ["O", 0.4561, 0.2087, 0.8492], ["O", 0.1816, 0.842, 0.6441], ["O", 0.7162, 0.8683, 0.7558], ["O", 0.2478, 0.5864, 0.9013], ["O", 0.0547, 0.6444, 0.7062], ["N", 0.6679, 0.356, 0.6495], ["Ta", 0.3156, 0.986, 0.6737], ["O", 0.4499, 0.5059, 0.7494], ["O", 0.8492, 0.1596, 0.9632], ["O", 0.6004, 0.8854, 0.8067], ["O", 0.0431, 0.5293, 0.6466], ["Ta", 0.6518, 0.5347, 0.7999], ["Ta", 0.439, 0.7352, 0.8836], ["Ta", 0.6217, 0.9906, 0.7417], ["Ta", 0.3724, 0.9823, 0.9334], ["O", 0.3288, 0.657, 0.9636], ["Ta", 0.2599, 0.4127, 0.8882], ["O", 0.8893, 0.4766, 0.7524], ["Ta", 0.685, 0.6832, 0.9345], ["O", 0.6111, 0.3746, 0.7736], ["O", 0.1714, 0.3074, 0.6461], ["Sc", 0.4603, 0.2679, 0.73], ["N", 0.8729, 0.0585, 0.832], ["Sc", 0.0224, 0.8846, 0.9348], ["O", 0.4937, 0.0037, 0.6461], ["Sc", 0.8461, 0.8919, 0.6803], ["O", 0.2559, 0.9599, 0.8891], ["O", 0.165, 0.9969, 0.6919], ["Sc", 0.1578, 0.5133, 0.9426], ["O", 0.8693, 0.7549, 0.7116], ["Ta", 0.9454, 0.6686, 0.7374], ["N", 0.5777, 0.149, 0.7448], ["Ta", 0.7902, 0.9121, 0.7972], ["Ta", 0.6603, 0.2735, 0.8445], ["O", 0.6266, 0.8603, 0.8663], ["N", 0.2852, 0.6101, 0.7918], ["O", 0.1516, 0.2543, 0.8623], ["O", 0.0818, 0.0747, 0.9148], ["Ta", 0.3364, 0.998, 0.8526], ["Ta", 0.6543, 0.5064, 0.6682], ["O", 0.6524, 0.3358, 0.964], ["Ta", 0.1851, 0.9871, 0.7845], ["O", 0.147, 0.3237, 0.9632], ["O", 0.7761, 0.6418, 0.7635], ["Sc", 0.6403, 0.6542, 0.7325], ["Ta", 0.5147, 0.3369, 0.9365], ["O", 0.824, 0.1562, 0.7579], ["O", 0.0989, 0.416, 0.6953], ["O", 0.359, 0.6208, 0.6965], ["O", 0.9969, 0.5055, 0.9635], ["O", 0.5189, 0.5012, 0.9637], ["N", 0.1933, 0.867, 0.9567], ["O", 0.8335, 0.0796, 0.9033], ["O", 0.4248, 0.8723, 0.9091], ["N", 0.1779, 0.0157, 0.8299], ["O", 0.502, 0.0065, 0.9638], ["N", 0.9822, 0.1099, 0.7005], ["O", 0.6546, 0.5012, 0.9162], ["O", 0.091, 0.813, 0.7609], ["O", 0.4881, 0.1733, 0.9148], ["O", 0.472, 0.147, 0.6932], ["O", 0.3267, 0.8255, 0.6896], ["O", 0.5015, 0.4997, 0.6456], ["Ta", 0.174, 0.603, 0.6806], ["O", 0.3144, 0.2868, 0.7018], ["O", 0.3387, 0.6822, 0.6447], ["Ta", 0.3987, 0.8045, 0.8019], ["O", 0.671, 0.8147, 0.9634], ["O", 0.7138, 0.4698, 0.8324], ["O", 0.2961, 0.1401, 0.7608], ["O", 0.5326, 0.68, 0.9112], ["Sc", 0.6765, 0.1752, 0.6758], ["Ta", 0.9885, 0.1581, 0.9344], ["O", 0.633, 0.7159, 0.6907], ["O", 0.6578, 0.8437, 0.645], ["O", 0.8391, 0.7983, 0.9109], ["Ta", 0.0867, 0.135, 0.8296], ["O", 0.353, 0.1785, 0.9629], ["O", 0.4475, 0.8531, 0.7585], ["O", 0.4664, 0.4871, 0.8062], ["O", 0.3312, 0.944, 0.8002], ["N", 0.6236, 0.9643, 0.6999], ["O", 0.7144, 0.2381, 0.8072], ["Ta", 0.2958, 0.4517, 0.7775], ["O", 0.8129, 0.168, 0.6465], ["Ta", 0.7533, 0.0602, 0.8662], ["O", 0.8206, 0.2783, 0.7079], ["O", 0.3068, 0.1427, 0.6455], ["O", 0.3827, 0.5568, 0.8602], ["O", 0.9919, 0.0097, 0.965]]}, "structure_after_r2scan": {"lattice_angstrom": [[9.228, 5.328, 0.0], [-9.228, 5.328, 0.0], [0.0, 0.0, 44.942]], "sites_fractional": [["Si", 0.007, 0.5026, 0.6106], ["Si", 0.1677, 0.8324, 0.6083], ["Si", 0.9981, 0.9982, 0.6099], ["Si", 0.1656, 0.3271, 0.6105], ["Si", 0.3331, 0.6679, 0.608], ["Si", 0.3287, 0.1616, 0.6091], ["Si", 0.4975, 0.4976, 0.6087], ["Si", 0.6653, 0.8344, 0.6086], ["Si", 0.4994, 0.001, 0.6091], ["Si", 0.6672, 0.3346, 0.6111], ["Si", 0.8327, 0.6677, 0.6101], ["Si", 0.8303, 0.1666, 0.6114], ["C", 0.1674, 0.6666, 0.5946], ["C", 0.3335, 0.9996, 0.5948], ["C", 0.1644, 0.1632, 0.5953], ["C", 0.331, 0.4979, 0.5964], ["C", 0.4998, 0.8343, 0.5952], ["C", 0.4981, 0.3308, 0.5963], ["C", 0.6655, 0.666, 0.5958], ["C", 0.8329, 0.0007, 0.5962], ["C", 0.666, 0.1681, 0.5961], ["C", 0.8363, 0.5014, 0.5974], ["C", 0.9987, 0.832, 0.5962], ["C", 0.0003, 0.3321, 0.5972], ["Si", 0.1666, 0.6664, 0.5532], ["Si", 0.3336, 0.0002, 0.5533], ["Si", 0.1659, 0.1659, 0.5536], ["Si", 0.3325, 0.4991, 0.5538], ["Si", 0.5, 0.8338, 0.5534], ["Si", 0.4996, 0.3323, 0.554], ["Si", 0.6666, 0.6666, 0.5537], ["Si", 0.8335, 0.0006, 0.554], ["Si", 0.6665, 0.1672, 0.5541], ["Si", 0.8341, 0.5002, 0.5544], ["Si", 0.9994, 0.8329, 0.5538], ["Si", 0.9999, 0.3329, 0.5545], ["C", 0.1667, 0.5, 0.5399], ["C", 0.3333, 0.8333, 0.5399], ["C", 0.1667, 1.0, 0.5399], ["C", 0.3333, 0.3333, 0.5399], ["C", 0.5, 0.6667, 0.5399], ["C", 0.5, 0.1667, 0.5399], ["C", 0.6667, 0.5, 0.5399], ["C", 0.8333, 0.8333, 0.5399], ["C", 0.6667, 1.0, 0.5399], ["C", 0.8333, 0.3333, 0.5399], ["C", 0.0, 0.6667, 0.5399], ["C", 0.0, 0.1667, 0.5399], ["Si", 0.1667, 0.5, 0.4977], ["Si", 0.3333, 0.8333, 0.4977], ["Si", 0.1667, 1.0, 0.4977], ["Si", 0.3333, 0.3333, 0.4977], ["Si", 0.5, 0.6667, 0.4977], ["Si", 0.5, 0.1667, 0.4977], ["Si", 0.6667, 0.5, 0.4977], ["Si", 0.8333, 0.8333, 0.4977], ["Si", 0.6667, 1.0, 0.4977], ["Si", 0.8333, 0.3333, 0.4977], ["Si", 0.0, 0.6667, 0.4977], ["Si", 0.0, 0.1667, 0.4977], ["C", 0.1667, 0.6667, 0.4837], ["C", 0.3333, 0.0, 0.4837], ["C", 0.1667, 0.1667, 0.4837], ["C", 0.3333, 0.5, 0.4837], ["C", 0.5, 0.8333, 0.4837], ["C", 0.5, 0.3333, 0.4837], ["C", 0.6667, 0.6667, 0.4837], ["C", 0.8333, 0.0, 0.4837], ["C", 0.6667, 0.1667, 0.4837], ["C", 0.8333, 0.5, 0.4837], ["C", 0.0, 0.8333, 0.4837], ["C", 0.0, 0.3333, 0.4837], ["Si", 0.1667, 0.6667, 0.4417], ["Si", 0.3333, 0.0, 0.4417], ["Si", 0.1667, 0.1667, 0.4417], ["Si", 0.3333, 0.5, 0.4417], ["Si", 0.5, 0.8333, 0.4417], ["Si", 0.5, 0.3333, 0.4417], ["Si", 0.6667, 0.6667, 0.4417], ["Si", 0.8333, 0.0, 0.4417], ["Si", 0.6667, 0.1667, 0.4417], ["Si", 0.8333, 0.5, 0.4417], ["Si", 0.0, 0.8333, 0.4417], ["Si", 0.0, 0.3333, 0.4417], ["C", 1.0, 0.5, 0.4278], ["C", 0.1667, 0.8333, 0.4278], ["C", 0.0, 0.0, 0.4278], ["C", 0.1667, 0.3333, 0.4278], ["C", 0.3333, 0.6667, 0.4278], ["C", 0.3333, 0.1667, 0.4278], ["C", 0.5, 0.5, 0.4278], ["C", 0.6667, 0.8333, 0.4278], ["C", 0.5, 1.0, 0.4278], ["C", 0.6667, 0.3333, 0.4278], ["C", 0.8333, 0.6667, 0.4278], ["C", 0.8333, 0.1667, 0.4278], ["Si", 1.0, 0.5, 0.3857], ["Si", 0.1667, 0.8333, 0.3857], ["Si", 0.0, 0.0, 0.3857], ["Si", 0.1667, 0.3333, 0.3857], ["Si", 0.3333, 0.6667, 0.3857], ["Si", 0.3333, 0.1667, 0.3857], ["Si", 0.5, 0.5, 0.3857], ["Si", 0.6667, 0.8333, 0.3857], ["Si", 0.5, 1.0, 0.3857], ["Si", 0.6667, 0.3333, 0.3857], ["Si", 0.8333, 0.6667, 0.3857], ["Si", 0.8333, 0.1667, 0.3857], ["C", 0.1667, 0.6667, 0.3716], ["C", 0.3333, 0.0, 0.3716], ["C", 0.1667, 0.1667, 0.3716], ["C", 0.3333, 0.5, 0.3716], ["C", 0.5, 0.8333, 0.3716], ["C", 0.5, 0.3333, 0.3716], ["C", 0.6667, 0.6667, 0.3716], ["C", 0.8333, 0.0, 0.3716], ["C", 0.6667, 0.1667, 0.3716], ["C", 0.8333, 0.5, 0.3716], ["C", 0.0, 0.8333, 0.3716], ["C", 0.0, 0.3333, 0.3716], ["H", 0.1667, 0.6667, 0.3478], ["H", 0.3333, 0.0, 0.3478], ["H", 0.1667, 0.1667, 0.3478], ["H", 0.3333, 0.5, 0.3478], ["H", 0.5, 0.8333, 0.3478], ["H", 0.5, 0.3333, 0.3478], ["H", 0.6667, 0.6667, 0.3478], ["H", 0.8333, 0.0, 0.3478], ["H", 0.6667, 0.1667, 0.3478], ["H", 0.8333, 0.5, 0.3478], ["H", 0.0, 0.8333, 0.3478], ["H", 0.0, 0.3333, 0.3478], ["Si", 0.9982, 0.5012, 0.9997], ["Si", 0.1726, 0.8387, 0.9966], ["Si", 0.997, 0.0003, 0.0023], ["Si", 0.1626, 0.3301, 0.0003], ["Si", 0.332, 0.6648, 0.9994], ["Si", 0.3352, 0.1702, 0.0005], ["Si", 0.5019, 0.4996, 0.001], ["Si", 0.666, 0.8296, 0.9998], ["Si", 0.5016, 0.0005, 0.0006], ["Si", 0.6652, 0.3333, 0.0005], ["Si", 0.8346, 0.6692, 0.0], ["Si", 0.8343, 0.1649, 0.9998], ["C", 0.1669, 0.6697, 0.013], ["C", 0.335, 0.002, 0.0134], ["C", 0.1663, 0.1664, 0.0142], ["C", 0.3325, 0.4977, 0.0134], ["C", 0.5, 0.8325, 0.0132], ["C", 0.5002, 0.3338, 0.0152], ["C", 0.6674, 0.6661, 0.0147], ["C", 0.8299, 0.9979, 0.0147], ["C", 0.6684, 0.1672, 0.0133], ["C", 0.8323, 0.501, 0.0135], ["C", 0.0036, 0.8348, 0.0131], ["C", 0.9986, 0.3337, 0.0141], ["Si", 0.1667, 0.6679, 0.0552], ["Si", 0.333, 0.9997, 0.0556], ["Si", 0.1669, 0.167, 0.0562], ["Si", 0.3328, 0.4993, 0.0557], ["Si", 0.4999, 0.8329, 0.0556], ["Si", 0.5, 0.3334, 0.0564], ["Si", 0.6669, 0.6664, 0.0562], ["Si", 0.8321, 0.9994, 0.0562], ["Si", 0.6672, 0.1668, 0.0558], ["Si", 0.833, 0.5002, 0.0557], ["Si", 0.0013, 0.8332, 0.0556], ["Si", 0.9997, 0.3334, 0.0559], ["C", 0.1667, 0.5, 0.0699], ["C", 0.3333, 0.8333, 0.0699], ["C", 0.1667, 1.0, 0.0699], ["C", 0.3333, 0.3333, 0.0699], ["C", 0.5, 0.6667, 0.0699], ["C", 0.5, 0.1667, 0.0699], ["C", 0.6667, 0.5, 0.0699], ["C", 0.8333, 0.8333, 0.0699], ["C", 0.6667, 1.0, 0.0699], ["C", 0.8333, 0.3333, 0.0699], ["C", 0.0, 0.6667, 0.0699], ["C", 0.0, 0.1667, 0.0699], ["Si", 0.1667, 0.5, 0.112], ["Si", 0.3333, 0.8333, 0.112], ["Si", 0.1667, 1.0, 0.112], ["Si", 0.3333, 0.3333, 0.112], ["Si", 0.5, 0.6667, 0.112], ["Si", 0.5, 0.1667, 0.112], ["Si", 0.6667, 0.5, 0.112], ["Si", 0.8333, 0.8333, 0.112], ["Si", 0.6667, 1.0, 0.112], ["Si", 0.8333, 0.3333, 0.112], ["Si", 0.0, 0.6667, 0.112], ["Si", 0.0, 0.1667, 0.112], ["C", 0.1667, 0.6667, 0.1261], ["C", 0.3333, 0.0, 0.1261], ["C", 0.1667, 0.1667, 0.1261], ["C", 0.3333, 0.5, 0.1261], ["C", 0.5, 0.8333, 0.1261], ["C", 0.5, 0.3333, 0.1261], ["C", 0.6667, 0.6667, 0.1261], ["C", 0.8333, 0.0, 0.1261], ["C", 0.6667, 0.1667, 0.1261], ["C", 0.8333, 0.5, 0.1261], ["C", 0.0, 0.8333, 0.1261], ["C", 0.0, 0.3333, 0.1261], ["Si", 0.1667, 0.6667, 0.1681], ["Si", 0.3333, 0.0, 0.1681], ["Si", 0.1667, 0.1667, 0.1681], ["Si", 0.3333, 0.5, 0.1681], ["Si", 0.5, 0.8333, 0.1681], ["Si", 0.5, 0.3333, 0.1681], ["Si", 0.6667, 0.6667, 0.1681], ["Si", 0.8333, 0.0, 0.1681], ["Si", 0.6667, 0.1667, 0.1681], ["Si", 0.8333, 0.5, 0.1681], ["Si", 0.0, 0.8333, 0.1681], ["Si", 0.0, 0.3333, 0.1681], ["C", 1.0, 0.5, 0.182], ["C", 0.1667, 0.8333, 0.182], ["C", 0.0, 0.0, 0.182], ["C", 0.1667, 0.3333, 0.182], ["C", 0.3333, 0.6667, 0.182], ["C", 0.3333, 0.1667, 0.182], ["C", 0.5, 0.5, 0.182], ["C", 0.6667, 0.8333, 0.182], ["C", 0.5, 1.0, 0.182], ["C", 0.6667, 0.3333, 0.182], ["C", 0.8333, 0.6667, 0.182], ["C", 0.8333, 0.1667, 0.182], ["Si", 1.0, 0.5, 0.2241], ["Si", 0.1667, 0.8333, 0.2241], ["Si", 0.0, 0.0, 0.2241], ["Si", 0.1667, 0.3333, 0.2241], ["Si", 0.3333, 0.6667, 0.2241], ["Si", 0.3333, 0.1667, 0.2241], ["Si", 0.5, 0.5, 0.2241], ["Si", 0.6667, 0.8333, 0.2241], ["Si", 0.5, 1.0, 0.2241], ["Si", 0.6667, 0.3333, 0.2241], ["Si", 0.8333, 0.6667, 0.2241], ["Si", 0.8333, 0.1667, 0.2241], ["C", 0.1667, 0.6667, 0.2381], ["C", 0.3333, 0.0, 0.2381], ["C", 0.1667, 0.1667, 0.2381], ["C", 0.3333, 0.5, 0.2381], ["C", 0.5, 0.8333, 0.2381], ["C", 0.5, 0.3333, 0.2381], ["C", 0.6667, 0.6667, 0.2381], ["C", 0.8333, 0.0, 0.2381], ["C", 0.6667, 0.1667, 0.2381], ["C", 0.8333, 0.5, 0.2381], ["C", 0.0, 0.8333, 0.2381], ["C", 0.0, 0.3333, 0.2381], ["H", 0.1667, 0.6667, 0.2619], ["H", 0.3333, 0.0, 0.2619], ["H", 0.1667, 0.1667, 0.2619], ["H", 0.3333, 0.5, 0.2619], ["H", 0.5, 0.8333, 0.2619], ["H", 0.5, 0.3333, 0.2619], ["H", 0.6667, 0.6667, 0.2619], ["H", 0.8333, 0.0, 0.2619], ["H", 0.6667, 0.1667, 0.2619], ["H", 0.8333, 0.5, 0.2619], ["H", 0.0, 0.8333, 0.2619], ["H", 0.0, 0.3333, 0.2619], ["Ta", 0.7421, 0.2726, 0.7603], ["O", 0.8161, 0.6693, 0.6478], ["O", 0.152, 0.2621, 0.8027], ["O", 0.9957, 0.9946, 0.6466], ["O", 0.8167, 0.2626, 0.8623], ["Ta", 0.9816, 0.2504, 0.7225], ["O", 0.7096, 0.7045, 0.8111], ["O", 0.8401, 0.6881, 0.9634], ["O", 0.9909, 0.9656, 0.7876], ["Ta", 0.1679, 0.1701, 0.6766], ["O", 0.3539, 0.8036, 0.8442], ["O", 0.5751, 0.0539, 0.8532], ["O", 0.6257, 0.4525, 0.7091], ["O", 0.3574, 0.3549, 0.9126], ["Ta", 0.5008, 0.7748, 0.6767], ["O", 0.0706, 0.3243, 0.9113], ["O", 0.1398, 0.3438, 0.7498], ["O", 0.4675, 0.1991, 0.8448], ["O", 0.181, 0.8363, 0.6441], ["O", 0.7145, 0.8499, 0.7548], ["O", 0.2403, 0.5728, 0.8998], ["O", 0.0572, 0.6378, 0.7052], ["N", 0.6693, 0.3517, 0.6499], ["Ta", 0.3165, 0.9766, 0.6732], ["O", 0.4749, 0.5106, 0.7563], ["O", 0.8455, 0.155, 0.9635], ["O", 0.603, 0.8902, 0.8035], ["O", 0.0407, 0.5226, 0.6466], ["Ta", 0.6244, 0.5015, 0.7954], ["Ta", 0.4342, 0.7193, 0.883], ["Ta", 0.6128, 0.9654, 0.7417], ["Ta", 0.3703, 0.969, 0.9328], ["O", 0.3221, 0.6508, 0.9636], ["Ta", 0.2505, 0.3957, 0.8876], ["O", 0.8991, 0.4712, 0.7525], ["Ta", 0.6787, 0.6748, 0.9353], ["O", 0.61, 0.3542, 0.7681], ["O", 0.1726, 0.3059, 0.6467], ["Sc", 0.4582, 0.2495, 0.7295], ["N", 0.8656, 0.0246, 0.8327], ["Sc", 0.0138, 0.8747, 0.9365], ["O", 0.4943, 0.0022, 0.646], ["Sc", 0.8473, 0.8806, 0.6793], ["O", 0.2677, 0.958, 0.886], ["O", 0.1696, 0.9919, 0.6921], ["Sc", 0.1546, 0.5065, 0.9421], ["O", 0.8678, 0.7418, 0.7104], ["Ta", 0.9472, 0.6578, 0.7371], ["N", 0.567, 0.1193, 0.7451], ["Ta", 0.7824, 0.8866, 0.7966], ["Ta", 0.6715, 0.2615, 0.8393], ["O", 0.6228, 0.8468, 0.8662], ["N", 0.2894, 0.5884, 0.7949], ["O", 0.1452, 0.2288, 0.8629], ["O", 0.0745, 0.0632, 0.9157], ["Ta", 0.3439, 0.9915, 0.8496], ["Ta", 0.656, 0.5026, 0.6682], ["O", 0.6477, 0.3291, 0.9644], ["Ta", 0.1845, 0.9749, 0.7834], ["O", 0.1427, 0.3185, 0.9633], ["O", 0.7802, 0.6292, 0.7626], ["Sc", 0.6489, 0.6462, 0.7322], ["Ta", 0.5086, 0.3287, 0.9374], ["O", 0.8232, 0.1348, 0.7569], ["O", 0.0893, 0.4055, 0.6955], ["O", 0.3562, 0.6075, 0.6963], ["O", 0.9976, 0.5018, 0.9637], ["O", 0.5188, 0.4985, 0.9643], ["N", 0.193, 0.8667, 0.9569], ["O", 0.8264, 0.0695, 0.904], ["O", 0.4169, 0.8544, 0.9089], ["N", 0.1822, 0.0065, 0.8278], ["O", 0.4978, 0.0007, 0.9637], ["N", 0.9844, 0.1008, 0.7003], ["O", 0.6492, 0.4942, 0.917], ["O", 0.0953, 0.7999, 0.7599], ["O", 0.4803, 0.1628, 0.9161], ["O", 0.4735, 0.1374, 0.6932], ["O", 0.3269, 0.8165, 0.6895], ["O", 0.5035, 0.4955, 0.6458], ["Ta", 0.1722, 0.5928, 0.68], ["O", 0.3128, 0.2793, 0.7025], ["O", 0.3381, 0.6766, 0.6448], ["Ta", 0.3985, 0.7901, 0.8005], ["O", 0.667, 0.8092, 0.9637], ["O", 0.7111, 0.4534, 0.826], ["O", 0.2934, 0.1363, 0.7613], ["O", 0.5252, 0.6705, 0.9118], ["Sc", 0.6775, 0.1688, 0.6764], ["Ta", 0.9837, 0.1505, 0.9353], ["O", 0.6322, 0.7039, 0.6903], ["O", 0.6587, 0.8373, 0.6452], ["O", 0.8332, 0.7915, 0.9118], ["Ta", 0.0782, 0.115, 0.8297], ["O", 0.3484, 0.187, 0.9642], ["O", 0.4358, 0.8207, 0.7567], ["O", 0.435, 0.4183, 0.808], ["O", 0.3293, 0.9277, 0.7978], ["N", 0.6206, 0.9505, 0.6998], ["O", 0.7262, 0.2268, 0.8022], ["Ta", 0.2938, 0.4299, 0.7794], ["O", 0.8139, 0.1655, 0.6471], ["Ta", 0.7529, 0.0458, 0.8661], ["O", 0.8122, 0.2689, 0.7123], ["O", 0.3079, 0.1388, 0.6458], ["O", 0.3788, 0.5407, 0.8602], ["O", 0.9884, 0.0059, 0.9658]]}, "definitions": "The barrier for holes is the channel's valence edge less the insulator's, and that for electrons is the insulator's conduction edge less the channel's. By our own rule, the glass's valence edge passes over one filled level for every 20 anions, which in oxides usually puts it 0.2 to 0.7 eV under the highest, and with nitrogen can put it further. Its conduction edge passes over up to as many empty levels that are spread over fewer than ten atoms.", "run_times": ["r²SCAN and HSE06 on the channel's crystal (8 atoms): 8 s on 16 vCPUs (Intel Xeon).", "melt, quench and vibrations of the glass with PET-MAD, 6 runs (99 atoms): 688 to 2,111 s each on 4 vCPUs (AMD EPYC, Intel Xeon).", "r²SCAN relaxation of the glass in the DFT code, 6 runs (99 atoms): 263 to 852 s each on 16 vCPUs (Intel Xeon).", "levels of the glass in the DFT code, once with HSE06 and twice with dielectric-dependent PBE0, 6 runs (99 atoms): 327 to 573 s each on 16 vCPUs (Intel Xeon).", "melt and quench of the insulator on the channel with PET-MAD, 10 runs (275 atoms): 857 to 1,807 s each on 16 vCPUs (AMD EPYC, Intel Xeon).", "r²SCAN relaxation of the stack in the DFT code, 10 runs (371 atoms): 196 to 409 s each on 16 vCPUs (Intel Xeon)."]}